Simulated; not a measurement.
{"formula": "Sm3NiSi2", "space_group": "Pnma", "property": "Bader charges", "method": {"name": "r²SCAN, with Bader's analysis of the density", "program": "our DFT code", "known_error": "In our tests on ten compounds of lanthanides with 4f in the core, our DFT code's charge on the lanthanide was 0.03 to 0.08 e higher than VASP's, and no other element's differed by more."}, "notes": ["Sites are numbered by element in the order of the structure's list, and are given only where an element's atoms differ by 0.05 e or more.", "A Bader charge is not an oxidation state: in a salt it's usually smaller, and in an alloy it also counts how the atoms share the space.", "Our own script averages the atoms' charges, and gives any maximum of the density on a bond between two like atoms of a non-metal or metalloid to those atoms.", "Electrons between the atoms, as in an electride, count as an atom's unless the density has a maximum there.", "The remaining notes are on the crystal's structure and ground state.", "Sm is calculated as trivalent, with its 4f electrons held in the core, so their moment and levels are left out. Its PAW file is pslibrary's, regenerated with an added f projector that was set by agreement with VASP."], "caution": "The crystal's structure or ground state is in some doubt; see the notes after the results.", "values": {"mean_charges_e": {"Sm": 1.37, "Ni": -0.92, "Si": -1.6}, "charges_of_unlike_sites_e": {"Sm1": 1.41, "Sm2": 1.33, "Sm3": 1.37, "Si1": -1.74, "Si2": -1.46}, "mean_basin_volumes_Å3": {"Sm": 21.1, "Ni": 18.2, "Si": 28.8}}, "structure": {"cell": {"a": 11.538, "b": 4.178, "c": 11.544}, "sites": [["Sm", "4c", 0.061, 0.25, 0.1256], ["Sm", "4c", 0.2131, 0.25, 0.8039], ["Sm", "4c", 0.3831, 0.25, 0.0576], ["Ni", "4c", 0.1289, 0.25, 0.3654], ["Si", "4c", 0.3008, 0.25, 0.4915], ["Si", "4c", 0.4711, 0.25, 0.814]], "relaxed_in": "r²SCAN", "starting_structure": "a calculated one from the Materials Project"}, "ground_state": {"method": "r²SCAN", "program": "our DFT code", "energy_above_hull_meV_per_atom": 0, "magnetic_order_without_4f_moments": "ferromagnetic", "kind_of_order_is_decided_in_this_method": false}, "notes_on_the_results": {"notes": ["The remaining notes are on the crystal's structure and ground state.", "The magnetic order is undecided, since a rougher run with opposed spins, which are slight within the atomic spheres, ended near or below parallel spins and wasn't followed up. DFT often gives a metal weak moments, outside its 4f shells, that the real one lacks, so this one's may not be real. In the real crystal, ordered 4f spins can induce such weak moments, and set their order."]}, "run_times": {"this_property": ["Our DFT code, r²SCAN single point with Bader charges (24 atoms, 144 k-points, spin-polarised): 2.3 min on 16 vCPUs (AMD EPYC)."]}}